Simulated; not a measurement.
{"material": "amorphous SiO₂/largely crystalline HfO₂ with an oxide layer of 75% Lu and 25% Sr", "family": "dipole layers between amorphous silica and largely crystalline hafnia", "design": {"dopant": "Lu", "codopant": "Sr", "share": 25}, "added_cations_1e14_per_cm2": {"Lu": 5.44, "Sr": 1.81}, "method": "Learned potentials made this structure. NEP89 quenched the two films, and PET-MAD relaxed them, and then, with every mass set to 25 u, melted the middle of the stack at 5000 K, held it at 3200 K for 4.5 ps, cooled it to 1400 K in 9 ps and then to 100 K, and relaxed it. r²SCAN at 500 eV (PAW, Γ point, dipole correction) then relaxed it for up to 12 steps, towards 0.12 eV/Å. Atoms tagged 0 stayed where the potentials put them, and those tagged 2 moved as one body. The undoped stacks' and crystalline oxides' values were calculated beforehand in the DFT code, with the same PAW files. A threshold shift is the vacuum step of a blank, which is the same stack with a layer of HfO₂, less this stack's.", "check_against_measurements": "This method missed its check: for six elements, differences between mean shifts were 0.32 V off, where 0.25 was allowed and predicting no change gives 0.44. That supports a large change's direction, and not its size. The other quantities are unchecked. No measured shift was compared for Lu. Measured with Sr alone, in other stacks: the most negative of five caps of unknown dose (Kirsch et al., Applied Physics Letters, 2008), whose shifts were 0.25 to 0.6 V in size (Sivasubramani et al., VLSI Symposium 2007).", "limits": "There is no silicon channel, gate metal or fixed charge, and the layer was put at the interface by hand. The potentials have no explicit long-range electrostatics. PET-MAD's energies favour large dipoles more than r²SCAN's do, so it probably exaggerates differences between layers. The slab's free faces can set its gap. The melt's height is fixed by an assumed volume for each oxide, which the added thickness mostly repeats.", "note": "This is one small glass. Its step scatters from glass to glass by 0.6 to 1.2 V, depending on the layer, so only the mean of many is a prediction. A state's shares are as the DFT code divides it among the atoms, and another division would give other shares.", "zero_of_the_shifts": "The blank only adds HfO₂ to HfO₂, which should shift nothing, yet its vacuum step lies 0.26 ± 0.05 V from that of the stack with no layer, for an unknown cause. So the zero of these shifts is unsure by about that much, and those from the blank were mostly more negative than the measured ones.", "threshold_shift_of_all_cells_V": {"mean": -0.418, "standard_error": 0.079, "cells": 126, "mean_from_the_stack_with_no_layer": -0.154}, "r2SCAN": {"vacuum_step_hafnia_less_silica_eV": -1.832, "slab_gap_eV": 3.689, "highest_filled_state_shares": {"O": 0.94, "Si": 0.04, "Hf": 0.0, "Lu": 0.0, "Sr": 0.02}, "lowest_empty_state_shares": {"O": 0.39, "Si": 0.0, "Hf": 0.61, "Lu": 0.0, "Sr": 0.0}, "threshold_shift_V": -0.092, "largest_force_left_eV_per_angstrom": 0.108, "dopants": {"Lu": {"effective_coordination_number": 5.0, "oxygen_bond_angstrom": 2.204, "share_of_its_oxygens_on_Si": 0.42, "share_of_its_oxygens_on_Hf": 0.58}, "Sr": {"effective_coordination_number": 4.17, "oxygen_bond_angstrom": 2.471, "share_of_its_oxygens_on_Si": 0.56, "share_of_its_oxygens_on_Hf": 0.56}}, "Si_O_Si_bridges": 42, "oxygens_on_one_Si": 12, "O_O_bonds": 0}, "structure_from_the_learned_potentials": {"cell_angstrom": [10.5, 10.5, 29.0], "elements": "O O O O O Si O Si O O O O Si O Si O Si O Si O O O O Si O Si Si Si O Si O O O Si O Si Si O Si Si O O Si O O Si O Si O O O O O O O Si Si O O O O Si O O O O O O Si O O Si O O O O Hf O Hf Hf Hf Hf O O O O O O O Hf O O O O O O Hf O Hf Hf O O O O O O Hf O O O O Hf O Hf O O O Hf O Hf O O O O Hf O O O O O Hf Hf Hf O O Hf Hf O O Hf O Hf Hf Hf Lu Sr Lu Lu Lu O O O O O O O O Sr Lu O O Lu O", "tags": "1110100010101001100111111110100100011111110100100011001110100000010000101121112222212122212111212212111121221121212122222211221222121111121121121111111111111111111", "positions_angstrom": [[4.272, 1.468, 10.666], [5.176, 7.684, 11.039], [5.734, 5.202, 11.376], [7.817, 4.798, 7.991], [8.333, 3.795, 12.579], [1.522, 1.25, 6.24], [5.402, 3.393, 7.734], [4.64, 0.647, 6.371], [2.916, 8.573, 12.484], [2.52, 8.545, 5.42], [3.907, 4.505, 9.757], [1.077, 5.396, 6.721], [4.829, 0.426, 9.524], [9.558, 6.74, 7.952], [8.636, 4.002, 6.835], [9.06, 1.087, 9.029], [3.481, 7.629, 11.341], [3.071, 0.876, 6.126], [10.462, 2.067, 8.594], [6.078, 2.563, 12.192], [2.612, 7.719, 9.928], [7.279, 6.632, 9.563], [4.082, 1.273, 13.392], [9.42, 4.261, 13.69], [8.276, 1.417, 11.568], [9.34, 9.231, 12.12], [3.725, 7.99, 16.138], [1.106, 8.886, 6.138], [9.961, 5.648, 12.974], [4.436, 5.568, 5.739], [0.708, 10.421, 5.677], [0.534, 2.619, 9.95], [4.964, 9.688, 5.738], [10.241, 6.297, 6.533], [1.336, 2.779, 5.635], [6.439, 6.618, 10.966], [4.155, 4.832, 11.302], [8.324, 9.02, 13.382], [4.565, 2.123, 12.118], [8.07, 0.52, 10.194], [3.274, 6.062, 11.83], [7.714, 6.664, 12.05], [2.011, 4.146, 6.267], [9.47, 5.512, 10.283], [1.316, 8.785, 7.764], [4.153, 4.334, 8.219], [8.602, 9.578, 10.715], [5.995, 3.208, 6.21], [0.04, 7.7, 5.755], [4.352, 5.691, 7.36], [10.053, 7.781, 11.73], [10.484, 3.09, 13.922], [7.597, 3.036, 6.104], [9.241, 5.176, 5.865], [3.441, 10.008, 9.487], [7.582, 2.36, 12.687], [9.302, 6.361, 11.653], [9.753, 3.099, 7.576], [5.787, 4.636, 16.115], [5.626, 4.54, 5.345], [3.855, 8.33, 7.659], [4.02, 8.399, 6.029], [4.667, 7.1, 5.293], [5.421, 1.825, 5.606], [1.115, 1.322, 7.785], [6.441, 0.284, 9.933], [2.792, 3.655, 7.62], [5.012, 0.698, 7.956], [2.661, 8.774, 8.681], [3.067, 4.83, 5.225], [3.697, 3.521, 12.156], [8.626, 5.834, 8.921], [5.866, 0.257, 20.068], [2.815, 1.933, 16.648], [2.348, 1.97, 23.774], [2.316, 5.596, 20.091], [4.0, 4.344, 19.656], [7.326, 2.717, 18.262], [7.597, 8.368, 23.347], [2.346, 5.782, 22.251], [0.597, 8.369, 23.349], [0.597, 3.118, 23.349], [7.598, 6.895, 21.959], [4.509, 2.627, 18.807], [0.596, 9.62, 21.764], [10.448, 8.25, 14.946], [0.598, 1.647, 21.959], [5.848, 7.223, 23.773], [0.598, 4.37, 21.766], [3.779, 0.843, 15.323], [9.345, 9.662, 23.72], [3.798, 5.392, 17.931], [9.407, 3.025, 19.757], [8.747, 4.834, 15.054], [9.346, 1.97, 23.772], [7.604, 1.949, 14.241], [4.098, 8.368, 23.35], [7.596, 1.645, 21.958], [4.194, 9.264, 19.576], [5.846, 5.782, 22.251], [7.721, 0.126, 18.014], [0.656, 0.362, 18.241], [5.867, 5.157, 20.008], [3.932, 8.11, 17.764], [2.347, 7.221, 23.775], [9.347, 0.281, 20.114], [5.846, 0.532, 22.248], [9.347, 7.221, 23.774], [9.368, 1.947, 16.384], [9.22, 8.28, 19.571], [4.095, 4.368, 21.768], [0.611, 9.376, 19.611], [7.596, 9.619, 21.763], [2.217, 6.837, 18.32], [4.095, 9.618, 21.766], [2.086, 3.99, 15.282], [2.344, 9.663, 23.723], [2.346, 0.533, 22.249], [0.597, 6.896, 21.96], [9.347, 0.533, 22.248], [5.847, 1.972, 23.774], [5.846, 4.414, 23.725], [0.084, 10.187, 12.534], [6.041, 8.237, 19.242], [7.597, 3.117, 23.349], [4.097, 1.646, 21.96], [7.943, 7.587, 16.483], [4.096, 6.894, 21.963], [7.595, 4.369, 21.766], [2.344, 4.413, 23.726], [5.841, 1.263, 18.184], [9.347, 5.782, 22.25], [7.615, 9.43, 19.682], [0.706, 8.133, 18.009], [5.625, 1.288, 16.173], [9.444, 1.553, 18.384], [2.43, 1.573, 18.617], [9.346, 4.411, 23.722], [1.663, 0.87, 14.673], [0.95, 2.511, 15.732], [5.847, 9.663, 23.722], [0.6, 4.219, 19.587], [7.751, 4.303, 19.615], [4.097, 3.117, 23.35], [1.461, 9.24, 13.92], [1.063, 1.89, 12.038], [6.17, 6.545, 17.327], [7.432, 3.362, 16.016], [9.452, 6.844, 18.014], [0.734, 2.811, 17.948], [2.3, 3.086, 19.932], [2.488, 6.934, 16.113], [2.438, 8.236, 19.841], [3.396, 9.378, 15.379], [7.844, 5.33, 17.936], [4.047, 0.152, 18.135], [2.383, 0.229, 20.151], [8.274, 10.385, 15.424], [3.723, 5.112, 15.791], [9.368, 5.535, 20.091], [4.983, 7.154, 15.588], [8.787, 7.211, 14.554], [0.659, 5.514, 18.054]]}, "structure_after_r2SCAN": {"cell_angstrom": [10.5, 10.5, 29.0], "elements": "O O O O O Si O Si O O O O Si O Si O Si O Si O O O O Si O Si Si Si O Si O O O Si O Si Si O Si Si O O Si O O Si O Si O O O O O O O Si Si O O O O Si O O O O O O Si O O Si O O O O Hf O Hf Hf Hf Hf O O O O O O O Hf O O O O O O Hf O Hf Hf O O O O O O Hf O O O O Hf O Hf O O O Hf O Hf O O O O Hf O O O O O Hf Hf Hf O O Hf Hf O O Hf O Hf Hf Hf Lu Sr Lu Lu Lu O O O O O O O O Sr Lu O O Lu O", "tags": "1110100010101001100111111110100100011111110100100011001110100000010000101121112222212122212111212212111121221121212122222211221222121111121121121111111111111111111", "positions_angstrom": [[4.345, 1.508, 10.616], [5.337, 7.697, 11.045], [5.87, 5.222, 11.357], [7.817, 4.798, 7.991], [8.704, 3.721, 12.315], [1.522, 1.25, 6.24], [5.402, 3.393, 7.734], [4.64, 0.647, 6.371], [3.114, 8.65, 12.355], [2.52, 8.545, 5.42], [3.966, 4.493, 9.775], [1.077, 5.396, 6.721], [4.863, 0.401, 9.509], [9.558, 6.74, 7.952], [8.636, 4.002, 6.835], [9.062, 1.072, 8.93], [3.642, 7.625, 11.277], [3.071, 0.876, 6.126], [10.462, 2.067, 8.594], [6.363, 2.653, 11.867], [2.728, 7.676, 9.893], [7.375, 6.694, 9.579], [4.585, 1.22, 13.26], [9.855, 4.122, 13.396], [8.407, 1.226, 11.495], [9.514, 9.11, 11.888], [4.157, 7.687, 15.741], [1.106, 8.886, 6.138], [10.347, 5.541, 12.714], [4.436, 5.568, 5.739], [0.708, 10.421, 5.677], [0.538, 2.551, 9.97], [4.964, 9.688, 5.738], [10.241, 6.297, 6.533], [1.336, 2.779, 5.635], [6.599, 6.628, 11.001], [4.299, 4.852, 11.296], [8.491, 8.883, 13.132], [4.867, 2.164, 12.01], [8.129, 0.421, 10.09], [3.429, 6.082, 11.842], [7.94, 6.52, 12.028], [2.011, 4.146, 6.267], [9.538, 5.347, 10.156], [1.316, 8.785, 7.764], [4.153, 4.334, 8.219], [8.738, 9.476, 10.504], [5.995, 3.208, 6.21], [0.04, 7.7, 5.755], [4.352, 5.691, 7.36], [10.206, 7.672, 11.443], [10.86, 2.896, 13.601], [7.597, 3.036, 6.104], [9.241, 5.176, 5.865], [3.425, 10.031, 9.49], [7.83, 2.371, 12.466], [9.518, 6.229, 11.496], [9.753, 3.099, 7.576], [6.191, 4.363, 15.778], [5.626, 4.54, 5.345], [3.855, 8.33, 7.659], [4.02, 8.399, 6.029], [4.667, 7.1, 5.293], [5.421, 1.825, 5.606], [1.115, 1.322, 7.785], [6.474, 0.198, 9.906], [2.792, 3.655, 7.62], [5.012, 0.698, 7.956], [2.661, 8.774, 8.681], [3.067, 4.83, 5.225], [3.976, 3.539, 12.21], [8.626, 5.834, 8.921], [6.335, -0.09, 19.651], [3.304, 1.748, 16.285], [2.836, 1.602, 23.348], [2.79, 5.262, 19.671], [4.473, 4.016, 19.224], [7.761, 2.398, 17.933], [8.086, 8.0, 22.92], [2.834, 5.413, 21.825], [1.085, 8.001, 22.923], [1.086, 2.749, 22.923], [8.086, 6.526, 21.532], [4.987, 2.296, 18.42], [1.085, 9.251, 21.338], [10.62, 8.013, 14.78], [1.086, 1.278, 21.533], [6.337, 6.855, 23.347], [1.086, 4.001, 21.34], [4.216, 0.53, 15.072], [9.833, 9.294, 23.294], [4.256, 5.073, 17.51], [9.876, 2.694, 19.364], [9.218, 4.722, 14.776], [9.834, 1.602, 23.346], [7.815, 2.017, 14.025], [4.586, 7.999, 22.924], [8.084, 1.277, 21.532], [4.631, 8.937, 19.162], [6.335, 5.413, 21.825], [8.196, -0.177, 17.629], [1.136, 0.051, 17.829], [6.342, 4.848, 19.573], [4.424, 7.766, 17.367], [2.835, 6.853, 23.349], [9.83, -0.076, 19.702], [6.334, 0.164, 21.822], [9.835, 6.853, 23.348], [9.789, 1.722, 16.031], [9.683, 7.938, 19.11], [4.583, 3.999, 21.342], [1.081, 9.046, 19.177], [8.085, 9.25, 21.337], [2.672, 6.496, 17.907], [4.583, 9.249, 21.339], [2.404, 3.817, 14.991], [2.833, 9.294, 23.297], [2.835, 0.164, 21.823], [1.086, 6.528, 21.534], [9.835, 0.165, 21.822], [6.335, 1.604, 23.347], [6.335, 4.045, 23.299], [0.269, 10.016, 12.37], [6.485, 7.894, 18.886], [8.085, 2.749, 22.923], [4.586, 1.277, 21.534], [8.203, 7.331, 16.26], [4.585, 6.526, 21.536], [8.083, 4.0, 21.34], [2.832, 4.044, 23.3], [6.31, 0.923, 17.811], [9.836, 5.414, 21.824], [8.082, 9.072, 19.25], [1.192, 7.828, 17.586], [6.098, 0.75, 15.825], [9.907, 1.226, 18.001], [2.901, 1.268, 18.226], [9.835, 4.043, 23.296], [2.046, 0.646, 14.377], [1.353, 2.287, 15.4], [6.336, 9.295, 23.296], [1.064, 3.902, 19.171], [8.235, 3.987, 19.214], [4.585, 2.749, 22.924], [1.637, 9.071, 13.817], [1.495, 1.569, 11.772], [6.506, 6.248, 17.06], [7.95, 3.315, 15.816], [9.911, 6.562, 17.499], [1.189, 2.494, 17.584], [2.778, 2.768, 19.533], [2.925, 6.628, 15.714], [2.902, 7.892, 19.431], [3.733, 9.089, 15.082], [8.302, 4.981, 17.498], [4.472, -0.164, 17.72], [2.866, -0.116, 19.735], [8.424, 10.363, 15.016], [4.158, 4.818, 15.313], [9.844, 5.206, 19.67], [5.425, 6.88, 15.178], [8.926, 7.048, 14.3], [1.111, 5.198, 17.64]]}, "run_times": ["melt and quench of 2 cells with the learned potential PET-MAD, 64 runs (163 atoms): 2,035 to 5,457 s each on 4 vCPUs (AMD EPYC, Intel Xeon).", "r²SCAN relaxation, 127 runs (163 atoms): 138 to 1,285 s each on 16 vCPUs (AMD EPYC, Intel Xeon).", "HSE06 single point, 4 runs (163 atoms): 678 to 1,212 s each on 16 vCPUs (Intel Xeon)."]}